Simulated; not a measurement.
{"formula": "AgCrZrS4", "space_group": "P2/m", "property": "relaxed structure and formation energy", "method": {"name": "r²SCAN", "program": "dft", "known_error": "On compounds other than oxides and halides in our tests, it missed measured formation enthalpies by 0.06 eV per atom and volumes by 1.6% on average. Its competing phases and elements may have used any of our builds. Put on one zero, their energies agreed within 0.13 meV per atom in nine of ten, but about one magnetic run in fifty ended in another state."}, "notes": ["A learned potential took the relaxation's first steps, and DFT finished it. No distortion of lower symmetry was looked for, except any that an order of spins or orbitals brings, so the crystal may be unstable against one.", "The hull is built from a list of measured and predicted phases of these elements, in the same method. Most of those were relaxed by a learned potential and then loosely by DFT, which in a few left the potential's cell as it was.", "In our tests the cohesive energies of 22 transition metals missed by 0.4 eV per atom on average, and a compound carries its elements' errors in proportion.", "A label such as S1 counts that element's sites, in the structure's order.", "The formation energy is relative to fcc Ag, antiferromagnetic bcc Cr, ω-Zr (lower in r²SCAN than its usual form) and orthorhombic S₈.", "Its gap is called direct or indirect in the zone of the magnetic cell, which is twice as large as the crystal's primitive cell and folds its bands.", "r²SCAN can choose the wrong magnetic order, or give one to a crystal that really has none."], "caution": "Some of these results are doubtful; see the notes after them.", "structure": {"cell": {"a": 6.176, "b": 3.613, "c": 6.457, "beta": 91.18}, "sites": [["Ag", "1a", 0, 0, 0], ["Cr", "1c", 0, 0, 0.5], ["Zr", "1h", 0.5, 0.5, 0.5], ["S", "2m", 0.319, 0, 0.2775], ["S", "2n", 0.1568, 0.5, 0.7141]], "relaxed_in": "r²SCAN", "before_relaxation": {"source": "a calculated one from the Materials Project", "space_group": "P2/m", "cell": {"a": 6.15, "b": 3.617, "c": 6.577, "beta": 91.68}, "sites": [["Ag", "1a", 0, 0, 0], ["Cr", "1c", 0, 0, 0.5], ["Zr", "1h", 0.5, 0.5, 0.5], ["S", "2m", 0.3164, 0, 0.2795], ["S", "2n", 0.1562, 0.5, 0.7112]]}}, "values": {"formation_energy_eV_per_atom": -1.165, "energy_above_hull_meV_per_atom": 28, "cohesive_energy_eV_per_atom": 4.57, "band_gap_eV": 0.87, "gap_is_direct": true, "least_direct_gap_eV": 0.87, "density_g_per_cm3": 4.37, "volume_Å3_per_atom": 20.58, "magnetic_order": "antiferromagnetic", "kind_of_order_is_decided_in_this_method": true, "net_moment_μB_per_formula_unit": 0.0, "dimensions_of_bonding": 3, "is_polar": false, "nearest_neighbours_Å": {"Cr–S": 2.46, "Zr–S": 2.55, "Ag–S": 2.64}, "neighbours": {"Ag": "6 S (2 at 2.64 and 4 at 2.77 Å) [AgS₆ octahedron, angles 79 to 101°]", "Cr": "6 S at 2.46 Å [CrS₆ octahedron, angles 86 to 94°]", "Zr": "6 S at 2.55 Å [ZrS₆ octahedron, angles 87 to 93°]", "S1": "1 Cr at 2.46 Å, 2 Zr at 2.55 Å and 1 Ag at 2.64 Å", "S2": "2 Cr at 2.46 Å, 1 Zr at 2.55 Å and 2 Ag at 2.77 Å"}, "shortest_distances_of_other_pairs_Å": {"Ag–Cr": 3.23, "Cr–Zr": 3.58, "Ag–Ag": 3.61, "Cr–Cr": 3.61, "Zr–Zr": 3.61}, "lowest_mixture_of_other_formulas": [{"formula": "AgCrS2", "space_group": "R-3m", "share_of_atoms": 0.571, "formation_energy_eV_per_atom": -0.744, "structure_is_by_analogy": true}, {"formula": "ZrS2", "space_group": "P-3m1", "share_of_atoms": 0.429, "formation_energy_eV_per_atom": -1.793, "structure_is_from": "the Materials Project"}], "energy_above_that_mixture_meV_per_atom": 28}, "notes_on_the_results": {"notes": ["Through its 6 S, Ag shares faces with 2 Cr, edges with 2 Ag, and corners with 4 Cr and 8 Zr. Through its 6 S, Cr shares faces with 2 Ag, edges with 2 Cr and 4 Zr, and corners with 4 Ag. Through its 6 S, Zr shares edges with 4 Cr and 2 Zr, and corners with 8 Ag.", "Another structure of this formula, one from the Materials Project in space group Imma, lies 23 meV per atom below the crystal. That structure has a formation energy of −1.188 eV per atom and 20.6 Å³ per atom, and is listed with 14 atoms in its primitive cell. On its own mesh of k-points, that structure's gap is 0.9 eV in r²SCAN (a full calculation may find another magnetic order, and a gap that differs by about 1 eV).", "The AgCrS₂ in the mixture lies 14 meV per atom below a measured form, which is in space group R3m (COD 1534298).", "Without a U, the gap in r²SCAN of a compound with moments on an open d shell can be several times too narrow."]}, "run_times": {"relaxation_and_ground_state": ["The learned potential PET-OMat, first guess at the structure, which DFT may not use (7 atoms): 9 s on 4 vCPUs (AMD EPYC).", "r²SCAN single point, 13 runs: from 9 s (7 atoms, 60 k-points, spin-polarised) to 26 s (14 atoms, 64 k-points, spin-polarised, light settings) on 4 vCPUs (AMD EPYC), summing to 3.8 min.", "r²SCAN single point, 2 runs (spin-polarised): 15 s (28 atoms, 32 k-points, light settings) and 15 s (14 atoms, 120 k-points) on 16 vCPUs (AMD EPYC).", "r²SCAN relaxation (7 atoms, 128 k-points, spin-polarised, 6 steps): 11 s on 16 vCPUs (AMD EPYC).", "r²SCAN single point with band energies, 2 runs (14 atoms, 120 k-points, spin-polarised): 16 s (bands at 25 k-points) and 24 s (bands at 140 k-points) on 16 vCPUs (AMD EPYC).", "Together these used 37 vCPU-minutes."]}}